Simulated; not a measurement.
{"formula": "PbSb2Te4", "space_group": "R-3m", "property": "surface energy and band edges", "of": {"face": "(1 0 -1 4)", "termination": "Te, with Sb at 0.63 Å beneath it as cut"}, "method": {"name": "r²SCAN+rVV10 on a slab, with HSE06 for the band edges that are marked so", "program": "dft", "known_error": "In our tests on ten faces, ionisation energies were on average 0.4 eV off in HSE06 and 0.8 in r²SCAN, and up to 1.1 and 1.7 too low (MgO), and seven faces' affinities 0.3 and 0.4 eV off on average, and up to 0.9 and 1.2; the surface energy is untested."}, "notes": ["Layers, chains or molecules can stay where the learned potential left them, with forces under the limit, so the outer atoms' moves are unsure.", "The cut parts a slightly buckled plane of atoms, and a face that ends in the whole plane can have very different values.", "The cut breaks 6.1 Sb–Te (3.01 to 3.19 Å) and 3.1 Pb–Te (3.21 Å) bonds per nm², for the two new faces together.", "The slab is bare and stoichiometric. A learned potential (PET-OMat) chose its cut and starting positions, from which r²SCAN+rVV10 relaxed it, with its middle held. A reconstruction may have been missed.", "The remaining notes are on the crystal's structure and ground state.", "Without spin–orbit coupling, the gap in r²SCAN+rVV10 of a compound of Pb, Bi or Po can be far wider than the real one, as it is in PbTe and Bi₂Te₃.", "With spin–orbit coupling a gap in r²SCAN+rVV10 is usually too narrow, so it needn't be nearer the real one than the gap without."], "caution": "Some of these results are doubtful; see the notes after them.", "structure": {"cell": {"a": 4.363, "c": 42.3}, "sites": [["Pb", "3a", 0, 0, 0], ["Sb", "6c", 0, 0, 0.4265], ["Te", "6c", 0, 0, 0.132], ["Te", "6c", 0, 0, 0.2862]], "relaxed_in": "r²SCAN+rVV10", "starting_structure": "a calculated one from the Materials Project", "slab": {"atoms": 42, "thickness_A": 21.3, "surface_cell": {"a": 4.36, "b": 14.97, "gamma": 90.0}}}, "values": {"surface_energy_J_per_m2": 0.39, "ionisation_energy_eV": 4.69, "electron_affinity_eV": 4.22, "ionisation_energy_hse06_eV": 4.77, "electron_affinity_hse06_eV": 4.16, "gap_at_face_eV": 0.48, "tensile_surface_stress_averaged_over_directions_N_per_m": 0.3, "outer_atoms_move_out_from_slab_middle_A": {"Te": -0.09}}, "ground_state": {"method": "r²SCAN+rVV10", "program": "dft", "energy_above_hull_meV_per_atom": 7, "magnetic_order": "none"}, "notes_on_the_results": {"notes": ["The values leave out spin–orbit coupling, which takes the crystal's gap from 0.48 to 0.00 eV, and can move both band edges. If it inverts the bands, the real face may have states that cross the gap.", "Another cut of this face gives 0.39 J/m²."]}, "run_times": {"this_property": ["The learned potential PET-OMat, first guess at the structure, which DFT may not use (7 atoms): 8 s on 4 vCPUs (AMD EPYC).", "The learned potential PET-OMat, screening and relaxations of candidate slabs, 3 runs (at most 128 atoms): from 58 s (1 face) to 1.9 min (15 faces) on 16 vCPUs, summing to 3.9 min.", "r²SCAN+rVV10 relaxation in a fixed cell (7 atoms, 36 k-points, cell with vacuum, 4 steps): 9 s on 4 vCPUs (AMD EPYC 9R45).", "r²SCAN+rVV10 single point, 2 runs (7 atoms): 5 s (49 k-points, cell with vacuum) and 13 s (147 k-points) on 4 vCPUs (Intel Xeon 6975P-C).", "r²SCAN+rVV10 relaxation in a fixed cell, 7 runs (cell with vacuum): from 10 s (14 atoms, 36 k-points, 4 steps) to 6.6 min (84 atoms, 6 k-points, 7 steps) on 16 vCPUs, summing to 12 min.", "r²SCAN+rVV10 single point, 5 runs: from 9 s (7 atoms, 16 k-points, cell with vacuum) to 28 s (28 atoms, 4 k-points, cell with vacuum) on 4 vCPUs, summing to 93 s.", "r²SCAN+rVV10 single point, 9 runs: from 11 s (14 atoms, 80 k-points) to 83 s (84 atoms, 8 k-points, cell with vacuum) on 16 vCPUs, summing to 5.7 min.", "r²SCAN+rVV10 single point with band energies, 4 runs (cell with vacuum): from 10 s (14 atoms, 49 k-points, bands at 16 k-points) to 3.6 min (84 atoms, 8 k-points, bands at 14 k-points) on 16 vCPUs (AMD EPYC), summing to 6.2 min.", "r²SCAN+rVV10 single point with band energies (7 atoms, 100 k-points, bands at 1 k-point): 8 s on 4 vCPUs (Intel Xeon).", "HSE06 single point with band energies (7 atoms, 100 k-points, bands at 5 k-points): 23 s on 16 vCPUs (AMD EPYC).", "HSE06 single point, 4 runs (cell with vacuum): from 11 s (7 atoms, 16 k-points) to 4.0 min (56 atoms, 4 k-points) on 16 vCPUs (AMD EPYC), summing to 7.5 min.", "Together these used 9.7 vCPU-hours.", "These runs were for 4 cuts of its faces together."]}}